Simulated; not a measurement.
{"material": "LaB₆ on 4H-SiC(0001)", "family": "contacts to silicon carbide", "design": {"semiconductor": "4H-SiC", "face": "(0001)", "contact": "LaB6"}, "name": "LaB₆ on 4H-SiC(0001)", "semiconductor": "4H-SiC", "semiconductor_face": "(0001)", "contact": "LaB6", "contact_structure": "relaxed from COD 2104747", "contact_space_group": "Pm-3m", "spin": "none, so any magnetic order is left out", "terminating_element": null, "segregated_element": null, "method": "Periodic cells of alternating semiconductor and contact, each with two interfaces and its own orientation of the contact, which takes the strain. The learned potential PET-MAD chose each cell's endings and arrangement. Our DFT code then relaxed all but the semiconductor's middle in r²SCAN (PAW, 480 eV). A barrier joins r²SCAN's Fermi level to the bulk's HSE06 band edges through the electrostatic potential in that middle, with spin–orbit coupling in the valence edge. It is the named face's, and the interface energy is the mean of that face's and the opposite one's. The interface energy is against the bulk semiconductor and the strained contact, whose strain energy is the learned potential's, at the chemical potentials given, which are in the middle of any range that is left free, and against the pure element for any added atoms. That with no reservoir has each cell at the potentials that favour it least, of those that the two crystals allow. A relaxation has settled once its forces are under 0.12 eV/Å and the next step promises under 0.03 eV, or once they are under 0.35 eV/Å and two steps have gained under 0.03 eV.", "check_against_measurements": {"summary": "This method failed its comparison with measurements on such contacts. Against 8 published barriers of cleanly laid or reacted contacts on bare 6H-SiC, it was 0.39 eV off (root mean square), and 0.18 eV too high on average. Seven more, on oxygen-covered 3C-SiC, were 0.71 eV too low. Over all 15, the difference between two contacts was 0.51 eV off, which is worse than the 0.41 eV of predicting none, and had the right sign in only 12 of 23 pairs that differ by 0.2 eV or more. Most compounds, and interface energies, are unchecked. The calculated gaps are 0.11 to 0.14 eV under the measured ones in Hara's thesis (Kyoto University). So these values are this method's, and aren't known to be a real contact's.", "properties": {}}, "notes": ["with one cell, the barrier is that of the arrangement found, and another search could give a different one", "on this polar face the barrier is rough, as the potential's slope in the semiconductor's middle is followed in a straight line to the face", "every interface is clean and at 0 K; the search lets the outer 3 to 4 Å of each crystal mix, which for a reactive metal can take up most or all of the contact, as that may be only 11 Å thick", "the search is short and can miss the lowest arrangement, and the barriers have no image lowering or band bending", "the k-mesh is shifted to leave out the zone's centre, so states at a band's very edge aren't sampled; a negative barrier means that the Fermi level lies in the band, and its size is rough", "VASP supplied the band edges' small steps from the k-mesh to the true extrema, and the spin–orbit shift", "the search could add or remove outer atoms, so the element that meets the contact needn't be the one that usually ends this face"], "caution": "Some of these results are doubtful; see the notes after them.", "electron_barrier_eV": -0.87, "hole_barrier_eV": 4.0, "hse06_band_gap_eV": 3.14, "interface_energy_J_per_m2": 2.89, "interface_energy_with_no_reservoir_J_per_m2": 3.16, "values_are": "means over the cells", "cells_without_a_result": 0, "barrier_standard_error_eV": 0.27, "barrier_standard_error_is": "from the 0.27 eV by which such a contact's cells usually scatter", "chemical_potentials_against_the_elements_eV": {"Si": -0.36, "C": -0.36, "La": -2.2, "B": -0.37}, "cells": [{"contact_face": "(111)", "contact_strains_percent": [4.8, 4.8], "area_angstrom2": 32.8, "formula": "C36B33La6Si36", "electron_barrier_eV": -0.87, "hole_barrier_eV": 4.0, "interface_energy_J_per_m2": 2.89, "rough_electron_barrier_at_the_opposite_face_eV": 3.05, "k_mesh": [6, 6, 1], "largest_force_eV_per_angstrom": 0.137, "relaxation_settled": true, "thickest_mixed_layer_angstrom": 0.0, "contact_atoms": 39, "contact_atoms_over_3.6_angstrom_from_the_semiconductors": 28, "structure_from_the_learned_potential": {"lattice_angstrom": [[6.152, 0.0, 0.0], [-3.076, 5.327, 0.0], [1.524, 2.665, 36.38]], "species": ["B", "B", "B", "La", "B", "B", "B", "B", "B", "B", "La", "B", "B", "B", "C", "C", "C", "C", "Si", "Si", "Si", "Si", "C", "C", "C", "C", "Si", "Si", "Si", "Si", "C", "C", "C", "C", "Si", "Si", "Si", "Si", "C", "C", "C", "C", "Si", "Si", "Si", "Si", "C", "C", "C", "C", "Si", "Si", "Si", "Si", "C", "C", "C", "C", "Si", "Si", "Si", "Si", "C", "C", "C", "C", "Si", "Si", "Si", "Si", "C", "C", "C", "C", "Si", "Si", "Si", "Si", "Si", "C", "C", "C", "C", "Si", "Si", "Si", "La", "B", "B", "B", "B", "B", "B", "La", "B", "B", "B", "B", "B", "B", "La", "B", "B", "B", "B", "B", "B", "La", "B", "B", "B"], "cartesian_positions_angstrom": [[4.612, 1.62, -15.479], [-0.636, 3.187, -15.477], [3.708, 3.188, -15.476], [1.54, 0.871, -14.479], [4.612, 0.153, -14.541], [2.442, 3.918, -14.539], [0.633, 3.918, -14.539], [1.537, 3.394, -13.105], [2.436, 4.956, -13.103], [0.638, 4.957, -13.102], [4.614, 2.65, -12.723], [1.534, 2.042, -11.957], [0.526, 0.307, -11.954], [2.544, 0.309, -11.955], [1.536, 2.6, -10.428], [0.05, 0.029, -10.427], [3.021, 0.029, -10.426], [-1.54, 2.662, -10.267], [1.536, 4.437, -9.926], [-0.006, 1.777, -9.748], [-1.54, 4.432, -9.749], [3.078, 1.776, -9.748], [1.536, 4.437, -7.957], [-1.539, 4.448, -7.846], [0.008, 1.769, -7.845], [3.065, 1.768, -7.845], [4.613, 0.876, -7.268], [3.067, 3.554, -7.268], [0.007, 3.554, -7.267], [1.537, 0.886, -7.228], [0.005, 3.554, -5.353], [1.538, 0.887, -5.331], [3.071, 3.554, -5.354], [4.614, 0.881, -5.353], [1.538, 4.439, -4.731], [3.076, 1.776, -4.735], [-1.538, 4.438, -4.735], [-0.001, 1.775, -4.735], [1.538, 4.44, -2.836], [3.076, 1.776, -2.836], [-1.538, 4.44, -2.836], [0.0, 1.776, -2.836], [0.0, 0.0, -2.205], [-1.538, 2.664, -2.205], [3.076, 0.0, -2.205], [1.538, 2.664, -2.205], [0.0, 0.0, -0.312], [-1.538, 2.664, -0.312], [3.076, 0.0, -0.312], [1.538, 2.664, -0.312], [1.538, 4.44, 0.312], [3.076, 1.776, 0.312], [-1.538, 4.44, 0.312], [0.0, 1.776, 0.312], [1.538, 4.44, 2.199], [3.076, 1.776, 2.199], [-1.538, 4.44, 2.199], [0.0, 1.776, 2.199], [0.0, 3.552, 2.83], [1.538, 0.888, 2.83], [3.076, 3.552, 2.83], [4.614, 0.888, 2.83], [0.001, 3.547, 4.756], [1.533, 0.893, 4.755], [3.076, 3.554, 4.728], [4.62, 0.894, 4.756], [1.543, 4.439, 5.327], [3.076, 1.784, 5.327], [-1.543, 4.438, 5.327], [0.001, 1.777, 5.362], [1.537, 4.442, 7.223], [-1.535, 4.441, 7.224], [3.077, 1.775, 7.224], [0.001, 1.777, 7.433], [0.001, 5.329, 7.848], [3.077, 5.238, 7.86], [1.617, 2.711, 7.861], [4.537, 2.71, 7.86], [0.004, 1.778, 9.559], [-0.0, 5.329, 9.691], [1.577, 2.688, 9.814], [3.075, 5.286, 9.816], [4.578, 2.686, 9.813], [-1.478, 4.476, 10.476], [3.076, 1.707, 10.478], [1.477, 4.477, 10.479], [-0.027, 1.768, 12.388], [3.067, 1.045, 12.419], [-0.916, 4.804, 12.419], [0.9, 4.804, 12.422], [2.141, 0.534, 13.849], [-0.01, 4.263, 13.851], [3.985, 0.532, 13.852], [3.065, 3.528, 14.429], [-0.014, 2.835, 14.865], [5.22, 1.25, 14.866], [0.903, 1.249, 14.864], [-0.013, 0.73, 16.275], [0.894, 2.301, 16.276], [-0.923, 2.303, 16.277], [0.002, 5.296, 16.716], [3.059, 4.595, 17.178], [2.161, 3.037, 17.179], [3.961, 3.037, 17.18], [3.06, 2.522, 18.609], [-2.197, 4.073, 18.607], [2.163, 4.074, 18.606], [-0.002, 1.742, 19.098], [3.058, 1.047, 19.494], [-0.919, 4.813, 19.492], [0.885, 4.812, 19.492]]}, "structure_relaxed_in_r2scan": {"lattice_angstrom": [[6.152, 0.0, 0.0], [-3.076, 5.327, 0.0], [1.537, 2.666, 36.393]], "species": ["B", "B", "B", "La", "B", "B", "B", "B", "B", "B", "La", "B", "B", "B", "C", "C", "C", "C", "Si", "Si", "Si", "Si", "C", "C", "C", "C", "Si", "Si", "Si", "Si", "C", "C", "C", "C", "Si", "Si", "Si", "Si", "C", "C", "C", "C", "Si", "Si", "Si", "Si", "C", "C", "C", "C", "Si", "Si", "Si", "Si", "C", "C", "C", "C", "Si", "Si", "Si", "Si", "C", "C", "C", "C", "Si", "Si", "Si", "Si", "C", "C", "C", "C", "Si", "Si", "Si", "Si", "Si", "C", "C", "C", "C", "Si", "Si", "Si", "La", "B", "B", "B", "B", "B", "B", "La", "B", "B", "B", "B", "B", "B", "La", "B", "B", "B", "B", "B", "B", "La", "B", "B", "B"], "cartesian_positions_angstrom": [[4.613, 1.62, -15.455], [-0.64, 3.178, -15.454], [3.712, 3.178, -15.455], [1.534, 0.887, -14.489], [4.613, 0.151, -14.546], [2.44, 3.914, -14.547], [0.632, 3.912, -14.545], [1.536, 3.391, -13.103], [2.44, 4.957, -13.103], [0.632, 4.957, -13.103], [4.616, 2.652, -12.668], [1.542, 2.031, -11.986], [0.538, 0.314, -11.987], [2.537, 0.319, -11.987], [1.539, 2.602, -10.442], [0.051, 0.031, -10.443], [3.024, 0.032, -10.443], [-1.538, 2.665, -10.254], [1.537, 4.438, -9.938], [-0.003, 1.779, -9.737], [-1.537, 4.436, -9.738], [3.08, 1.779, -9.737], [1.539, 4.44, -7.958], [-1.538, 4.452, -7.842], [0.01, 1.77, -7.842], [3.067, 1.77, -7.842], [4.614, 0.878, -7.27], [3.068, 3.557, -7.27], [0.009, 3.557, -7.271], [1.539, 0.888, -7.228], [0.006, 3.555, -5.352], [1.538, 0.888, -5.327], [3.071, 3.555, -5.351], [4.614, 0.882, -5.351], [1.538, 4.44, -4.738], [3.076, 1.776, -4.742], [-1.537, 4.439, -4.742], [-0.0, 1.776, -4.742], [1.538, 4.44, -2.836], [3.076, 1.776, -2.836], [-1.538, 4.44, -2.836], [0.0, 1.776, -2.836], [0.0, 0.0, -2.205], [-1.538, 2.664, -2.205], [3.076, 0.0, -2.205], [1.538, 2.664, -2.205], [0.0, 0.0, -0.312], [-1.538, 2.664, -0.312], [3.076, 0.0, -0.312], [1.538, 2.664, -0.312], [1.538, 4.44, 0.312], [3.076, 1.776, 0.312], [-1.538, 4.44, 0.312], [0.0, 1.776, 0.312], [1.538, 4.44, 2.199], [3.076, 1.776, 2.199], [-1.538, 4.44, 2.199], [0.0, 1.776, 2.199], [0.0, 3.552, 2.83], [1.538, 0.888, 2.83], [3.076, 3.552, 2.83], [4.614, 0.888, 2.83], [-0.0, 3.542, 4.752], [1.532, 0.89, 4.749], [3.076, 3.551, 4.726], [4.622, 0.893, 4.751], [1.54, 4.438, 5.336], [3.075, 1.777, 5.335], [-1.54, 4.439, 5.336], [0.004, 1.774, 5.367], [1.531, 4.443, 7.216], [-1.535, 4.442, 7.218], [3.075, 1.771, 7.217], [-0.002, 1.777, 7.421], [-0.001, 5.328, 7.85], [3.073, 5.222, 7.89], [1.629, 2.719, 7.889], [4.518, 2.718, 7.895], [-0.005, 1.78, 9.603], [-0.003, 5.329, 9.679], [1.576, 2.689, 9.819], [3.072, 5.283, 9.82], [4.567, 2.69, 9.822], [-1.471, 4.483, 10.515], [3.07, 1.694, 10.516], [1.464, 4.481, 10.511], [-0.004, 1.77, 12.447], [3.078, 1.028, 12.45], [-0.892, 4.808, 12.448], [0.903, 4.803, 12.447], [2.143, 0.532, 13.932], [0.005, 4.253, 13.933], [4.005, 0.524, 13.934], [3.08, 3.546, 14.472], [-0.001, 2.832, 14.9], [5.232, 1.241, 14.902], [0.921, 1.239, 14.9], [0.002, 0.73, 16.342], [0.903, 2.291, 16.341], [-0.91, 2.297, 16.335], [-0.001, 5.321, 16.67], [3.072, 4.591, 17.219], [2.17, 3.029, 17.219], [3.976, 3.028, 17.217], [3.077, 2.513, 18.656], [-2.18, 4.063, 18.656], [2.178, 4.066, 18.657], [-0.007, 1.78, 19.1], [3.074, 1.034, 19.508], [-0.9, 4.806, 19.508], [0.898, 4.805, 19.51]]}}], "notes_on_the_results": {"notes": ["at electron barriers under 0.06 eV the Fermi level is inside r²SCAN's own conduction band, whose electrons may hold the barrier up", "the search could add or remove atoms at the chemical potentials given, as if from a reservoir, and the interface energy includes what that gained; had the two crystals been their only source, with pure elements left over, the same cells would give 3.16 J/m², or less if those elements reacted in turn"]}, "run_times": ["structure search with the learned potential PET-MAD (111 atoms): 557 s on 16 vCPUs (AMD EPYC).", "r²SCAN relaxation in our DFT code (111 atoms): 213 s on 16 vCPUs (Intel Xeon).", "r²SCAN single point in our DFT code (111 atoms): 311 s on 16 vCPUs (Intel Xeon)."]}